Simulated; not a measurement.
{"formula": "YV2Pd9", "space_group": "P4/mmm", "property": "Bader charges", "method": {"name": "r²SCAN, with Bader's analysis of the density", "program": "our DFT code", "known_error": "In our tests on over 100 crystals, our DFT code's and VASP's mean charges of an element differed by 0.01 e in the median, and by about 0.3 e at most, in perchlorates, where our DFT code's match a calculation with all the electrons."}, "notes": ["Sites are numbered by element in the order of the structure's list, and are given only where an element's atoms differ by 0.05 e or more.", "A Bader charge is not an oxidation state: in a salt it's usually smaller, and in an alloy it also counts how the atoms share the space.", "Our own script averages the atoms' charges, and gives any maximum of the density on a bond between two like atoms of a non-metal or metalloid to those atoms.", "Electrons between the atoms, as in an electride, count as an atom's unless the density has a maximum there.", "The remaining notes are on the crystal's structure and ground state.", "r²SCAN can give a metal moments that are too large, or that the real one lacks, and can choose the wrong order."], "values": {"mean_charges_e": {"Y": 1.72, "V": 1.28, "Pd": -0.47}, "charges_of_unlike_sites_e": {"Pd1": -0.64, "Pd2": -0.43, "Pd3": -0.39, "Pd4": -0.5}, "mean_basin_volumes_Å3": {"Y": 12.9, "V": 10.3, "Pd": 16.8}}, "structure": {"cell": {"a": 3.946, "c": 11.888}, "sites": [["Y", "1a", 0, 0, 0], ["V", "2g", 0, 0, 0.3367], ["Pd", "1c", 0.5, 0.5, 0], ["Pd", "2e", 0, 0.5, 0.5], ["Pd", "2h", 0.5, 0.5, 0.34], ["Pd", "4i", 0, 0.5, 0.1814]], "relaxed_in": "r²SCAN", "starting_structure": "a calculated one from the Alexandria database"}, "ground_state": {"method": "r²SCAN", "program": "our DFT code", "energy_above_hull_meV_per_atom": 15, "magnetic_order": "antiferromagnetic"}, "run_times": {"this_property": ["Our DFT code, r²SCAN single point with Bader charges (24 atoms, 400 k-points, spin-polarised): 1.7 min on 16 vCPUs (Intel Xeon)."]}}